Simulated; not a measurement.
{"formula": "Sr2CrO3Cl", "space_group": "P4/nmm", "property": "band gap", "method": {"name": "HSE06, without phonons or spin–orbit coupling", "program": "dft", "known_error": "In our tests on 44 magnetic insulators of 3d metals, HSE06 missed the measured gap, mostly an edge of absorption, by 0.7 eV on average, and was usually too wide."}, "notes": ["Whether the gap is direct is judged in the zone of the magnetic cell, which is twice as large as the crystal's primitive cell and folds its bands.", "Excitations within a partly filled d shell can absorb light far below this gap.", "The remaining notes are on the crystal's structure and ground state.", "r²SCAN+U can choose the wrong magnetic order, or give one to a crystal that really has none."], "caution": "The crystal's structure or ground state is in some doubt; see the notes after the results.", "values": {"band_gap_eV": 3.85, "gap_type": "indirect", "least_direct_gap_eV": 3.92, "sizes_of_the_largest_moments_within_atomic_spheres_μB": {"Cr": 2.32}}, "structure": {"origin_choice": 2, "cell": {"a": 3.937, "c": 14.099}, "sites": [["Sr", "2c", 0.25, 0.25, 0.0952], ["Sr", "2c", 0.25, 0.25, 0.3411], ["Cr", "2c", 0.25, 0.25, 0.7888], ["O", "2c", 0.25, 0.25, 0.9223], ["O", "4f", 0.75, 0.25, 0.2283], ["Cl", "2c", 0.25, 0.25, 0.5797]], "relaxed_in": "r²SCAN+U (U = 1 eV on Cr)", "starting_structure": "a calculated one, made by putting other elements into a structure from the Materials Project or the Crystallography Open Database and relaxing it with the learned potential PET-OMat"}, "ground_state": {"method": "r²SCAN+U", "program": "dft", "energy_above_hull_meV_per_atom": 0, "band_gap_eV": 2.53, "magnetic_order": "antiferromagnetic"}, "notes_on_the_results": {"notes": ["The remaining notes are on the crystal's structure and ground state.", "In rougher runs, whose k-points may differ, another magnetic order lies only 1.7 meV per Cr above the one that is given, and has a gap in r²SCAN+U that is about 0.4 eV narrower."]}, "run_times": {"this_property": ["HSE06 single point with band energies (28 atoms, 18 k-points, bands at 7 k-points, spin-polarised): 43 s on 16 vCPUs (AMD EPYC)."]}}